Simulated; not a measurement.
{"material": "amorphous Ta₇₇Ga₁₄Si₉ oxide", "family": "optical oxide films and glasses", "design": {"base": "Ta", "second": "Si", "second_percent": 9, "third": "Ga", "third_percent": 14, "fourth": null, "fourth_percent": 0}, "nominal_atomic_percent": {"Ga": 4.22, "O": 69.83, "Si": 2.71, "Ta": 23.23}, "method": "One cell of this glass, which learned potentials quenched from the melt and DFT then relaxed. One cell's values scatter about the glass's. Springs kept the hot anions from pairing. So fast a quench leaves more disorder than a real glass has, and the composition may really crystallise or unmix. VASP then calculated the cells in r²SCAN+rVV10 at one k-point, without spin. A cell counts as relaxed if no force is over 0.15 eV/Å. A learned potential proposes how the ions follow a strain or a field, and directions in which it slides are pinned. That can leave one cell's modulus a fifth too high. The moduli are Voigt's averages, an upper bound. Neighbours are counted within 1.32 times the cation's usual distance to its three nearest anions, and their means are over the cations. The mean bond length averages each kind of bond's median. The formation energy is from the elements' crystals and molecules, whose runs had their own cutoff and k-meshes, with no correction. The electrons' responses are plain r²SCAN's. The spectrum is of independent electrons on a finer mesh, with the empty bands raised by HSE06's shift. Tauc's line is fitted where α is 30,000 to 200,000 per cm, and no gap is given where it ends well below the cells' lowest transitions. The index is at 633 nm, from ε∞ in a finite field, with that spectrum's dispersion.", "check_against_measurements": {"summary": "Against measurements on dense films and bulk glasses of oxides and oxynitrides, this method's mean error, and its root-mean-square error in a change, were: density 1% low and 5% (45 cases); Young's modulus 18% low and 21% (29 cases); index 1% high and 3% (34 cases); dielectric constant κ 3% low and 37% (76 cases); Tauc gap 13% low and 23% (31 cases, and 1 with no value). Over amorphous materials of all sorts, they were 1% high and 2% for 50 bond lengths, and 1% high and 13% for 53 coordination numbers. No formation energy or thermal conductivity was compared.", "properties": {"density": {"bar": "met", "least_change_taken_as_resolved": "12%"}, "Young's modulus": {"bar": "missed, with an error in a change of 21% (23% among films), against a bar of 11% and 64% for predicting no change", "least_change_taken_as_resolved": "26%"}, "refractive index": {"bar": "missed, with an error in a change of 4.1% among films, against a bar of 3.5% and 19% for predicting no change", "least_change_taken_as_resolved": "7%"}, "dielectric constant κ": {"bar": "missed, with an error in a change of 37% (45% among films), against a bar of 15% and 90% for predicting no change", "least_change_taken_as_resolved": "57%"}, "Tauc gap": {"bar": "missed, with an error in a change of 23%, against a bar of 9% and 39% for predicting no change", "least_change_taken_as_resolved": "26%"}, "mean bond length": {"bar": "missed, with an error in a change of 2.7% among films, against a bar of 2% and 22% for predicting no change", "least_change_taken_as_resolved": "4%"}, "mean coordination number": {"bar": "missed, with an error in a change of 13% (15% among films), against a bar of 10% and 69% for predicting no change", "least_change_taken_as_resolved": "17%"}}}, "atoms_in_the_cell": {"Ga": 4, "O": 72, "Si": 3, "Ta": 24}, "density_g_per_cm3": 6.982, "youngs_modulus_gpa": 104.772, "mean_coordination": 5.419, "mean_bond_length_angstrom": 1.937, "formation_energy_ev_per_atom": -2.915, "bulk_modulus_gpa": 76.314, "shear_modulus_gpa": 41.21, "failures": [], "structure_from_the_learned_potential": {"cubic_cell_side_angstrom": 11.285, "positions_angstrom": {"Ga": [[10.8, 9.299, 10.373], [2.572, 8.281, 9.727], [9.455, 5.611, 7.208], [3.259, 1.933, 9.373]], "O": [[5.83, 9.434, 6.297], [2.725, 7.563, 5.444], [1.59, 2.013, 0.756], [9.175, 10.43, 10.793], [1.653, 10.732, 5.576], [6.858, 4.973, 1.886], [6.103, 0.714, 5.832], [2.684, 9.087, 8.069], [9.846, 1.298, 3.934], [8.289, 3.417, 3.419], [4.859, 7.199, 1.215], [1.103, 5.796, 4.209], [5.403, 6.318, 6.55], [6.568, 10.175, 3.882], [9.596, 5.51, 5.421], [7.131, 6.067, 4.295], [9.99, 10.596, 6.236], [0.065, 1.65, 6.611], [5.476, 7.715, 8.664], [5.627, 3.506, 4.113], [0.556, 10.378, 0.285], [0.822, 7.908, 10.149], [5.991, 3.891, 6.535], [7.809, 7.954, 2.688], [6.683, 0.588, 10.88], [9.306, 4.903, 10.163], [4.321, 4.616, 8.386], [5.279, 10.433, 1.483], [7.758, 6.111, 7.597], [0.34, 8.335, 6.436], [6.019, 5.8, 10.069], [4.533, 1.822, 8.036], [7.858, 10.637, 1.611], [8.064, 2.333, 1.28], [3.99, 9.1, 10.644], [2.256, 4.625, 1.895], [6.624, 9.151, 10.63], [3.564, 1.854, 5.337], [4.065, 1.032, 10.875], [8.154, 9.225, 8.062], [10.125, 6.477, 2.95], [6.283, 1.207, 2.78], [0.665, 4.499, 6.556], [8.758, 2.142, 9.893], [5.419, 10.686, 8.878], [1.939, 0.601, 9.628], [2.169, 3.106, 8.244], [9.691, 3.832, 7.933], [10.917, 3.916, 2.453], [10.039, 8.988, 1.626], [4.122, 10.623, 4.654], [4.816, 6.323, 3.552], [2.292, 6.205, 7.701], [0.038, 5.937, 0.552], [9.063, 8.173, 5.568], [10.819, 9.838, 8.639], [5.02, 3.363, 1.307], [10.233, 6.974, 8.201], [11.229, 2.238, 9.561], [1.145, 7.741, 2.271], [7.178, 3.822, 8.838], [11.099, 10.132, 3.777], [0.712, 5.026, 9.384], [3.491, 4.701, 5.415], [3.097, 3.567, 10.562], [10.248, 1.32, 0.95], [3.395, 1.796, 2.587], [9.526, 7.882, 10.69], [3.396, 6.608, 10.167], [7.229, 7.189, 0.528], [1.121, 1.414, 4.074], [2.145, 10.538, 2.643]], "Si": [[8.697, 3.65, 9.288], [5.645, 10.567, 5.148], [6.482, 10.932, 2.449]], "Ta": [[0.543, 5.742, 2.395], [3.149, 3.17, 1.203], [8.462, 0.873, 11.255], [6.286, 9.268, 8.108], [0.64, 1.028, 10.867], [11.084, 0.358, 5.058], [9.673, 2.549, 2.527], [5.068, 10.784, 10.867], [0.34, 3.042, 7.786], [6.163, 5.348, 8.188], [2.802, 0.623, 3.89], [0.586, 9.5, 2.185], [5.054, 2.21, 6.346], [10.708, 6.24, 10.096], [6.341, 6.653, 2.35], [2.015, 9.019, 6.352], [5.513, 7.474, 10.754], [2.027, 5.706, 5.849], [5.358, 5.296, 5.04], [2.754, 5.096, 9.204], [9.901, 9.003, 7.255], [8.898, 6.825, 4.329], [6.519, 3.098, 2.513], [8.382, 8.794, 0.776]]}}, "structure_relaxed_by_dft": {"cubic_cell_side_angstrom": 11.169, "positions_angstrom": {"Ga": [[10.685, 9.178, 10.289], [2.53, 8.195, 9.477], [9.377, 5.54, 7.055], [3.252, 1.962, 9.195]], "O": [[5.969, 9.269, 6.349], [2.795, 7.492, 5.34], [1.564, 1.964, 0.706], [9.079, 10.286, 10.715], [1.522, 10.835, 5.495], [6.733, 4.964, 1.9], [5.975, 0.662, 5.704], [2.841, 9.083, 7.883], [9.592, 1.257, 3.898], [8.229, 3.467, 3.36], [4.721, 7.25, 1.287], [1.116, 5.722, 4.181], [5.294, 6.326, 6.51], [6.158, 9.954, 3.806], [9.399, 5.306, 5.277], [6.999, 6.075, 4.297], [9.791, 10.501, 6.177], [11.156, 1.741, 6.436], [5.483, 7.547, 8.586], [5.536, 3.381, 4.162], [0.623, 10.237, 0.304], [0.813, 7.794, 9.995], [6.005, 3.92, 6.491], [7.76, 7.888, 2.714], [6.589, 0.592, 10.77], [9.183, 4.828, 10.104], [4.253, 4.598, 8.279], [5.147, 10.334, 1.383], [7.707, 6.063, 7.588], [0.584, 8.514, 6.33], [5.87, 5.694, 10.094], [4.537, 1.869, 7.874], [7.721, 10.469, 1.642], [7.971, 2.306, 1.281], [3.905, 9.037, 10.458], [2.302, 4.532, 1.871], [6.527, 9.061, 10.414], [3.468, 1.81, 5.273], [4.018, 1.163, 10.798], [8.237, 9.074, 8.032], [10.056, 6.352, 2.858], [6.214, 1.174, 2.793], [0.561, 4.613, 6.529], [8.664, 2.088, 9.769], [5.394, 10.631, 8.732], [1.993, 0.571, 9.476], [2.152, 3.096, 8.07], [9.519, 3.781, 7.844], [10.879, 3.85, 2.416], [10.0, 8.81, 1.58], [3.862, 10.259, 5.081], [4.666, 6.179, 3.517], [2.258, 6.28, 7.68], [0.115, 5.84, 0.5], [9.191, 8.001, 5.513], [10.823, 9.812, 8.586], [5.038, 3.293, 1.257], [10.225, 6.909, 8.024], [11.117, 2.181, 9.405], [1.22, 7.597, 2.247], [7.014, 3.79, 8.833], [10.961, 10.019, 3.701], [0.66, 4.903, 9.224], [3.439, 4.605, 5.479], [3.048, 3.556, 10.419], [10.155, 1.289, 0.923], [3.366, 1.705, 2.544], [9.392, 7.742, 10.542], [3.346, 6.563, 10.112], [7.083, 7.167, 0.576], [0.979, 1.442, 3.815], [2.237, 10.303, 2.73]], "Si": [[8.546, 3.612, 9.199], [5.495, 10.326, 5.235], [6.301, 10.785, 2.421]], "Ta": [[0.637, 5.636, 2.354], [3.176, 3.053, 1.155], [8.362, 0.863, 11.148], [6.388, 9.133, 8.2], [0.649, 0.967, 10.688], [10.856, 0.35, 5.023], [9.61, 2.512, 2.496], [4.949, 10.736, 10.664], [0.303, 3.078, 7.68], [6.069, 5.373, 8.164], [2.631, 0.655, 3.914], [0.66, 9.361, 2.176], [5.035, 2.241, 6.168], [10.573, 6.162, 9.99], [6.208, 6.629, 2.394], [2.341, 9.13, 6.121], [5.349, 7.394, 10.688], [2.026, 5.732, 5.83], [5.298, 5.254, 5.044], [2.689, 5.061, 9.117], [10.006, 8.863, 7.183], [8.844, 6.731, 4.23], [6.476, 3.068, 2.531], [8.304, 8.692, 0.814]]}}, "run_times": ["melt and quench on the learned potential PET-MAD-S 1.6 (with VASP's single points, to correct its pressure), 6 runs (99 to 103 atoms): 8,475 to 10,107 s each on 4 vCPUs (AMD EPYC).", "r²SCAN+rVV10 relaxation in VASP, 6 runs (99 to 103 atoms): 929 to 3,738 s each on 16 vCPUs (AMD EPYC).", "r²SCAN response to a field in VASP, 4 runs (99 to 103 atoms): 1,992 to 4,101 s each on 16 vCPUs (AMD EPYC).", "r²SCAN+rVV10 force constants in VASP, 4 runs (99 to 103 atoms): 974 to 1,480 s each on 16 vCPUs (AMD EPYC, Intel Xeon).", "r²SCAN+rVV10 elastic constants in VASP, 6 runs (99 to 103 atoms): 1,611 to 2,507 s each on 16 vCPUs (AMD EPYC, Intel Xeon).", "HSE06 levels in VASP, 4 runs (99 to 103 atoms): 257 to 446 s each on 16 vCPUs (AMD EPYC).", "r²SCAN optical spectrum in VASP, 4 runs (99 to 103 atoms): 613 to 1,357 s each on 16 vCPUs (AMD EPYC, Intel Xeon).", "r²SCAN response to a field in VASP (again, by damped steps, as the Born charges had missed their sum rule) (103 atoms): 5,213 s on 16 vCPUs (AMD EPYC)."]}